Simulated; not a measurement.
{"formula": "K4Nb2Si8O23", "space_group": "P-1", "property": "surface energy and band edges", "of": {"face": "(1 1 0)", "termination": "O, with K at 0.72 Å, KO at 0.86 Å, Si at 1.10 Å and O at 1.84 Å beneath it as cut"}, "method": {"name": "r²SCAN on a slab, with HSE06 for the band edges that are marked so", "program": "dft", "known_error": "In our tests on ten faces, ionisation energies were on average 0.4 eV off in HSE06 and 0.8 in r²SCAN, and up to 1.1 and 1.7 too low (MgO), and seven faces' affinities 0.3 and 0.4 eV off on average, and up to 0.9 and 1.2; the surface energy is untested."}, "notes": ["The cut parts groups that share a corner in the crystal, and leaves the bridging O on only one of them. Such a face may bond again in a way that wasn't found, and lie much lower.", "The band edges are the crystal's own, and leave out the face's states in the gap.", "The cut isn't flat, but goes round some atoms.", "The cut breaks 19.4 K–O (2.74 to 3.54 Å), 2.2 Nb–O (2.22 Å) and 2.2 Si–O (1.64 Å) bonds per nm², for the two new faces together.", "The slab is bare and stoichiometric. A learned potential (PET-OMat) chose its cut and starting positions, from which r²SCAN relaxed it, with its middle held. A reconstruction may have been missed.", "The remaining notes are on the crystal's structure and ground state.", "In a wide-gap oxide of Ti, V, Nb, Ta, Mo or W, the gap in r²SCAN is typically 0 to 15% below the measured edge of absorption, by our tests."], "caution": "Some of these results are doubtful; see the notes after them.", "values": {"surface_energy_J_per_m2": 0.68, "ionisation_energy_eV": 6.72, "electron_affinity_eV": 2.2, "ionisation_energy_hse06_eV": 7.56, "electron_affinity_hse06_eV": 1.83, "gap_at_face_eV": 3.24, "filled_surface_states_above_valence_top_eV": 1.29, "tensile_surface_stress_averaged_over_directions_N_per_m": 0.9, "outer_atoms_move_out_from_slab_middle_A": {"O": -0.71}}, "structure": {"cell": {"a": 6.751, "b": 7.84, "c": 10.969, "alpha": 76.22, "beta": 89.83, "gamma": 72.34}, "sites": [["K", "2i", 0.2768, 0.2503, 0.4737], ["K", "2i", 0.3285, 0.1802, 0.1433], ["Nb", "2i", 0.2145, 0.7838, 0.6989], ["Si", "2i", 0.0188, 0.4077, 0.7822], ["Si", "2i", 0.1782, 0.8045, 0.0134], ["Si", "2i", 0.1746, 0.7968, 0.3801], ["Si", "2i", 0.4773, 0.3234, 0.7705], ["O", "1a", 0, 0, 0], ["O", "2i", 0.0042, 0.3792, 0.2521], ["O", "2i", 0.0497, 0.0079, 0.3114], ["O", "2i", 0.0964, 0.648, 0.3263], ["O", "2i", 0.0808, 0.6442, 0.0831], ["O", "2i", 0.1515, 0.7511, 0.5284], ["O", "2i", 0.2588, 0.7777, 0.8813], ["O", "2i", 0.2611, 0.2752, 0.795], ["O", "2i", 0.372, 0.8019, 0.1032], ["O", "2i", 0.3861, 0.9114, 0.643], ["O", "2i", 0.4205, 0.7583, 0.3475], ["O", "2i", 0.4451, 0.5392, 0.7419]], "relaxed_in": "r²SCAN", "starting_structure": "a calculated one from the Materials Project", "slab": {"atoms": 111, "thickness_A": 17.3, "surface_cell": {"a": 8.66, "b": 10.97, "gamma": 77.7}}}, "ground_state": {"method": "r²SCAN", "program": "dft", "energy_above_hull_meV_per_atom": 0, "magnetic_order": "none"}, "notes_on_the_results": {"notes": ["Relaxing forms new Si–O bonds of 1.75 Å in place of severed ones.", "It moves Si atoms by up to 1.6 Å, so the values are of a face that has rearranged, and may no longer end as it was cut.", "The surface energy isn't converged with thickness: a thinner slab gives 0.75 J/m².", "The face's states suggest that broken Si–O bonds are left dangling, and a face that rebonds can have a far lower energy and other band edges.", "The surface stress isn't converged with thickness: a thinner slab gives 1.3 N/m."]}, "run_times": {"this_property": ["The learned potential PET-OMat, first guess at the structure, which DFT may not use (37 atoms): 13 s on 4 vCPUs (Intel Xeon).", "The learned potential PET-OMat, screening and relaxations of candidate slabs, 4 runs: from 3.0 min (at most 128 atoms, 1 face) to 26 min (at most 128 atoms, 14 faces) on 16 vCPUs, summing to 41 min.", "r²SCAN relaxation in a fixed cell, 6 runs (cell with vacuum): from 18 s (37 atoms, 9 k-points, 8 steps) to 99 s (74 atoms, 9 k-points, 9 steps) on 16 vCPUs, summing to 5.7 min.", "r²SCAN single point, 10 runs: from 8 s (37 atoms, 9 k-points, cell with vacuum) to 38 s (74 atoms, 6 k-points, cell with vacuum) on 16 vCPUs, summing to 3.5 min.", "r²SCAN single point with band energies, 4 runs: from 12 s (37 atoms, 18 k-points, bands at 1 k-point) to 1.8 min (74 atoms, 9 k-points, bands at 20 k-points, cell with vacuum) on 16 vCPUs, summing to 4.5 min.", "r²SCAN single point with band energies (37 atoms, 12 k-points, bands at 1 k-point): 20 s on 4 vCPUs (Intel Xeon).", "HSE06 single point with band energies (37 atoms, 12 k-points, bands at 1 k-point): 22 s on 16 vCPUs (AMD EPYC).", "HSE06 single point (74 atoms, 4 k-points, cell with vacuum): 1.8 min on 16 vCPUs (Intel Xeon).", "Together these used 15 vCPU-hours.", "These runs were for 3 cuts of its faces together."]}}